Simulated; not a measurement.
{"formula": "Ca2PI", "space_group": "R-3m", "property": "band gap under pressure", "method": {"name": "r²SCAN+rVV10, from cells of slightly less and more volume with the shape and atoms relaxed, at 0 K", "program": "dft", "known_error": "In our tests of r²SCAN on nine mostly stiff crystals without moments, the gap's dE/d ln V was on average 1.0 eV from the measured one and its dE/dP 7 meV per GPa, though a soft crystal's error per GPa can be many times that."}, "notes": ["The slopes leave out spin–orbit coupling, which can change them.", "The remaining notes are on the crystal's structure and ground state.", "The gap in r²SCAN+rVV10 is typically 20 to 30% too narrow, by our tests."], "caution": "The crystal's structure or ground state is in some doubt; see the notes after the results.", "structure": {"cell": {"a": 4.28, "c": 22.096}, "sites": [["Ca", "6c", 0, 0, 0.2697], ["P", "3a", 0, 0, 0], ["I", "3b", 0, 0, 0.5]], "relaxed_in": "r²SCAN+rVV10", "starting_structure": "a measured one from the Crystallography Open Database"}, "values": {"gap_slope_with_pressure_meV_per_GPa": -74.7, "gap_slope_with_log_volume_eV": 2.83, "least_direct_gap_slope_with_log_volume_eV": 2.47, "hydrostatic_bulk_modulus_GPa": 37.9}, "ground_state": {"method": "r²SCAN+rVV10", "program": "dft", "energy_above_hull_meV_per_atom": 0, "band_gap_eV": 1.9, "band_gap_with_spin_orbit_eV": 1.86, "magnetic_order": "none"}, "notes_on_the_results": {"notes": ["With 2% less and more volume (steps of 0.02 in ln V), and the shape and atoms relaxed, the pressure changes by +0.79 and −0.72 GPa, which is a bulk modulus of 37.9 GPa. Each 1% of volume changes a by 0.28% and c by 0.43%.", "The r²SCAN+rVV10 gap changes by −58 meV when squeezed and by +56 meV when stretched, so dE/d ln V is 2.83 eV and dE/dP is −74.7 meV per GPa.", "The least direct gap changes by −50 meV when squeezed and by +49 meV when stretched, so its dE/d ln V is 2.47 eV and its dE/dP is −65.1 meV per GPa.", "The remaining notes are on the crystal's structure and ground state.", "Learned potentials relaxed some other structures of this formula and put them higher, and DFT didn't calculate them, so one may still be lower."]}, "run_times": {"this_property": ["r²SCAN+rVV10 relaxation in a fixed cell, 5 runs (4 atoms, 392 k-points): from 6 s (1 step) to 9 s (3 steps) on 4 vCPUs (AMD EPYC), summing to 39 s.", "r²SCAN+rVV10 single point with band energies, 3 runs (4 atoms, bands at 39 k-points): from 6 s (81 k-points) to 7 s (108 k-points) on 4 vCPUs (AMD EPYC), summing to 19 s.", "Together these used 3.9 vCPU-minutes."]}}